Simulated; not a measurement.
{"formula": "TlBeMnTe3", "space_group": "Cmcm", "property": "magnetic ground state among collinear orders", "method": {"name": "r²SCAN+rVV10", "program": "dft", "known_error": "On metals of V to Ni other than oxides and halides in our tests, it told rightly whether a magnet has a net moment or is an antiferromagnet in 82 of 96, made strong magnets' net moments 14% too large on average, and gave moments to 13 of 22 that have no magnetic order. Its competing phases and elements may have used any of our builds. Put on one zero, their energies agreed within 0.13 meV per atom in nine of ten, but about one magnetic run in fifty ended in another state."}, "notes": ["The moments are spins alone, and a site's is that within a sphere whose radius is about 0.4 of its atom's shortest bond.", "A label such as Te1 counts that element's sites, in the structure's order.", "The values with spin–orbit coupling rest on a further run, with no atom moved and the spins started along c. All the others leave it out.", "The polarisation is averaged over about 0.1 eV.", "Moments that are too large can reverse the polarisation's sign, as they do in iron.", "In our tests, without rVV10, r²SCAN made most magnetic metals' net moments too large, a few by over half. A weak moment can be several times too large, and even a large one may not be real."], "caution": "Some of these results are doubtful; see the notes after them.", "structure": {"cell": {"a": 4.01, "b": 14.778, "c": 10.821}, "sites": [["Tl", "4c", 0, 0.2511, 0.25], ["Be", "4c", 0, 0.5398, 0.25], ["Mn", "4a", 0, 0, 0], ["Te", "4c", 0, 0.94, 0.25], ["Te", "8f", 0, 0.3741, 0.5566]], "relaxed_in": "r²SCAN+rVV10", "starting_structure": "a calculated one from the Open Quantum Materials Database"}, "values": {"magnetic_order": "ferromagnetic", "kind_of_order_is_decided_in_this_method": true, "net_moment_μB_per_formula_unit": 4.0, "magnetisation_T": 0.29, "site_moments_μB": {"Mn": 4.11, "Te1": -0.04, "Te2": -0.06}, "spin_polarisation_at_fermi_level_percent": 92, "with_spin_orbit": {"sizes_of_spin_moments_μB": {"Mn": 4.13}, "net_spin_moment_μB_per_formula_unit": 4.08}, "without_it_on_the_same_k_points": {"sizes_of_spin_moments_μB": {"Mn": 4.11}, "net_spin_moment_μB_per_formula_unit": 4.02}, "list_of_orders": [{"order": "parallel spins", "energy_meV_per_magnetic_atom": 0}, {"order": "spins opposed in none of the Mn–Mn pairs at 4.01 Å, none at 5.42 Å and half at 7.63 Å", "energy_meV_per_magnetic_atom": 15.7}, {"order": "spins opposed in none of the Mn–Mn pairs at 4.01 Å, none at 5.42 Å and all at 7.63 Å", "energy_meV_per_magnetic_atom": 32}, {"order": "spins opposed in none of the Mn–Mn pairs at 4.01 Å, half at 5.42 Å and none at 7.63 Å", "energy_meV_per_magnetic_atom": 32}, {"order": "spins opposed in none of the Mn–Mn pairs at 4.01 Å, all at 5.42 Å and none at 7.63 Å", "energy_meV_per_magnetic_atom": 95}]}, "ground_state": {"method": "r²SCAN+rVV10", "program": "dft", "energy_above_hull_meV_per_atom": 54}, "notes_on_the_results": {"notes": ["By their coarse meshes of k-points, the list's energies can be several meV off.", "The pairs that Te bridges at over 140° are Mn–Te–Mn at 5.41 Å (144°).", "This is the lowest state found from ten collinear starts. The list's distances and energies, per Mn, are from rougher runs with fewer k-points, on the structure relaxed from parallel spins. With the two compared states relaxed and with the full k-points, the best other state of short period (spins opposed in none of the pairs at 4.01 Å, none at 5.42 Å and all at 7.63 Å) lies 24 meV per Mn higher. An order that turns over less often, as with two layers up and two down, or unevenly, as with one spin in four, lies closer to parallel spins, at +12.1 meV per Mn with the full k-points, but isn't counted as the best other state. The list leaves out further states, from +52 up.", "The minority spin has a gap of 1.15 eV, with the Fermi level within 0.05 eV of its lower edge."]}}